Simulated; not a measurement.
{"formula": "SrGa2Se4", "space_group": "I422", "property": "Bader charges", "method": {"name": "r²SCAN+rVV10, with Bader's analysis of the density", "program": "our DFT code", "known_error": "In our tests on over 100 crystals, our DFT code's and VASP's mean charges of an element differed by 0.01 e in the median, and by about 0.3 e at most, in perchlorates, where our DFT code's match a calculation with all the electrons."}, "notes": ["A Bader charge is not an oxidation state: in a salt it's usually smaller, and in an alloy it also counts how the atoms share the space.", "Our own script averages the atoms' charges, and gives any maximum of the density on a bond between two like atoms of a non-metal or metalloid to those atoms.", "The remaining notes are on the crystal's structure and ground state.", "The gap in r²SCAN+rVV10 is typically 20 to 30% too narrow, by our tests."], "caution": "The crystal's structure or ground state is in some doubt; see the notes after the results.", "structure": {"cell": {"a": 7.71, "c": 6.22}, "sites": [["Sr", "2a", 0, 0, 0], ["Ga", "4c", 0, 0.5, 0], ["Se", "8j", 0.1698, 0.6698, 0.25]], "relaxed_in": "r²SCAN+rVV10", "starting_structure": "a calculated one from the Alexandria database"}, "values": {"mean_charges_e": {"Sr": 1.56, "Ga": 1.07, "Se": -0.93}, "mean_basin_volumes_Å3": {"Sr": 20.1, "Ga": 13.5, "Se": 33.9}}, "ground_state": {"method": "r²SCAN+rVV10", "program": "our DFT code", "energy_above_hull_meV_per_atom": 20, "magnetic_order": "none"}, "notes_on_the_results": {"notes": ["The remaining notes are on the crystal's structure and ground state.", "The crystal lies 20 meV per atom above another structure of this formula, one from OQMD in space group Fddd.", "Another structure of this formula, one from the Materials Project in space group Cccm, lies 15 meV per atom below the crystal."]}, "run_times": {"this_property": ["Our DFT code, r²SCAN+rVV10 single point with Bader charges (7 atoms, 192 k-points): 18 s on 4 vCPUs (AMD EPYC)."]}}